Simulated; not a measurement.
{"formula": "Co2ZnGa", "space_group": "I4/mmm", "property": "Bader charges", "method": {"name": "r²SCAN, with Bader's analysis of the density", "program": "our DFT code", "known_error": "In our tests on over 100 crystals, our DFT code's and VASP's mean charges of an element differed by 0.01 e in the median, and by about 0.3 e at most, in perchlorates, where our DFT code's match a calculation with all the electrons."}, "notes": ["A Bader charge is not an oxidation state: in a salt it's usually smaller, and in an alloy it also counts how the atoms share the space.", "Our own script averages the atoms' charges, and gives any maximum of the density on a bond between two like atoms of a non-metal or metalloid to those atoms.", "Electrons between the atoms, as in an electride, count as an atom's unless the density has a maximum there.", "The remaining notes are on the crystal's structure and ground state.", "r²SCAN puts the magnetic metals Cr, Fe and Co too low in energy beside many of their compounds, so one that has been made can seem unstable, most of all where that element is among its competing phases.", "r²SCAN can give a metal moments that are too large, or that the real one lacks, and can choose the wrong order."], "caution": "The crystal's structure or ground state is in some doubt; see the notes after the results.", "values": {"mean_charges_e": {"Co": -0.2, "Zn": 0.2, "Ga": 0.21}, "mean_basin_volumes_Å3": {"Co": 12.0, "Zn": 11.0, "Ga": 12.0}}, "structure": {"cell": {"a": 3.971, "c": 5.958}, "sites": [["Co", "4d", 0, 0.5, 0.25], ["Zn", "2a", 0, 0, 0], ["Ga", "2b", 0, 0, 0.5]], "relaxed_in": "r²SCAN", "starting_structure": "a calculated one from the Open Quantum Materials Database"}, "ground_state": {"method": "r²SCAN", "program": "our DFT code", "energy_above_hull_meV_per_atom": 49, "magnetic_order": "antiferromagnetic"}, "notes_on_the_results": {"notes": ["The remaining notes are on the crystal's structure and ground state.", "The crystal's relaxation began in space group Fm-3m with 4 atoms in the primitive cell, and didn't keep that symmetry.", "Against the structure on which the magnetic orders were first compared, the lowest one's relaxation strains the crystal by up to 4.9%."]}, "run_times": {"this_property": ["Our DFT code, r²SCAN single point with Bader charges (8 atoms, 2,916 k-points, spin-polarised): 65 s on 16 vCPUs (AMD EPYC)."]}}